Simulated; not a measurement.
{"formula": "C15H14BrN3O2S", "space_group": "P-1", "property": "refractive index and optical absorption", "method": {"name": "r²SCAN+rVV10 by independent particles, moved to HSE06's gap, without excitons, local fields, phonons or spin–orbit coupling", "program": "dft", "known_error": "In our tests on three crystals of molecules or rare-gas atoms the refractive index was 6 to 9% too high, partly because their relaxed cells are denser than the measured ones."}, "notes": ["Local fields, which are strong in a molecule or a molecular ion, would lower the index most along its bonds, and can halve the birefringence, though they hardly changed a carbonate's.", "The onsets rest on HSE06's gap, which is too narrow in such crystals, and leave out excitons, which lower a real edge and so take back much of that error, or reverse it. In our two tests, that gap lay 0.3 and 0.4 eV above the measured edge of absorption.", "Coordinates of k are in the reciprocal axes of the conventional cell.", "The remaining notes are on the crystal's structure and ground state.", "In a crystal of molecules, the gap in r²SCAN+rVV10 was typically 35 to 45% narrower than by G₀W₀ in our tests."], "values": {"refractive_index_at_long_wavelengths": 1.9, "electronic_permittivity": 3.61, "refractive_index_at_589_nm": 2.02, "refractive_index_at_589_nm_by_polarisation": {"at 39° from b": 1.68, "at 35° from a": 1.98, "at 32° from c": 2.33}, "birefringence_at_long_wavelengths": 0.476, "birefringence_at_589_nm": 0.654, "abbe_number": 7.9, "onset_of_direct_absorption_at_1_per_μm_eV": 3.14, "onset_above_band_gap_eV": 0.03, "onset_of_direct_absorption_at_10_per_μm_eV": 3.14, "direct_absorption_at_589_nm_per_μm": 0, "efficiency_of_an_ideal_solar_cell_0.5_μm_thick_by_direct_absorption_percent": 3.2}, "structure": {"cell": {"a": 6.078, "b": 10.53, "c": 12.342, "alpha": 99.91, "beta": 91.29, "gamma": 106.11}, "sites": [["C", "2i", 0.0029, 0.2585, 0.0542], ["C", "2i", 0.079, 0.1125, 0.894], ["C", "2i", 0.0893, 0.858, 0.1697], ["C", "2i", 0.1229, 0.169, 0.0063], ["C", "2i", 0.1545, 0.7111, 0.0109], ["C", "2i", 0.2066, 0.7692, 0.1225], ["C", "2i", 0.2576, 0.5187, 0.3573], ["C", "2i", 0.2787, 0.8898, 0.3464], ["C", "2i", 0.2998, 0.5834, 0.4667], ["C", "2i", 0.2996, 0.1388, 0.0684], ["C", "2i", 0.3353, 0.2777, 0.5753], ["C", "2i", 0.3764, 0.3454, 0.6844], ["C", "2i", 0.405, 0.8035, 0.6741], ["C", "2i", 0.4196, 0.5537, 0.2815], ["C", "2i", 0.502, 0.6865, 0.5], ["H", "2i", 0.0419, 0.3047, 0.1404], ["H", "2i", 0.1001, 0.4381, 0.3319], ["H", "2i", 0.1361, 0.9856, 0.7708], ["H", "2i", 0.1797, 0.5537, 0.5274], ["H", "2i", 0.1776, 0.1981, 0.5486], ["H", "2i", 0.2215, 0.7837, 0.353], ["H", "2i", 0.2487, 0.3185, 0.7429], ["H", "2i", 0.282, 0.9517, 0.427], ["H", "2i", 0.3311, 0.7424, 0.1711], ["H", "2i", 0.301, 0.2461, 0.3485], ["H", "2i", 0.4036, 0.0817, 0.0224], ["H", "2i", 0.3866, 0.5017, 0.1964], ["H", "2i", 0.3738, 0.8902, 0.8315], ["H", "2i", 0.4497, 0.9138, 0.3156], ["O", "2i", 0.1185, 0.9211, 0.2762], ["O", "2i", 0.1988, 0.0304, 0.8468], ["N", "2i", 0.3426, 0.1825, 0.1729], ["N", "2i", 0.472, 0.8432, 0.7829], ["N", "2i", 0.4516, 0.2489, 0.3881], ["S", "2i", 0.1603, 0.8284, 0.6263], ["Br", "2i", 0.2932, 0.5759, 0.9517]], "relaxed_in": "r²SCAN+rVV10", "starting_structure": "a measured one from the Crystallography Open Database"}, "ground_state": {"method": "r²SCAN+rVV10", "program": "dft", "energy_above_hull_meV_per_atom": 284, "magnetic_order": "none"}, "notes_on_the_results": {"notes": ["Every transition is moved up by 0.75 eV, which makes the least direct gap 3.14 eV, as in HSE06. The band gap in HSE06 is 3.11 eV, and without phonons nothing is absorbed between the two.", "The transition across r²SCAN+rVV10's least direct gap, at a point near k = (0.45, 0.27, −0.32), is weak: its Kane energy 2|p|²/m is 0.96 eV, as a mean over polarisations. The first transition at that point whose mean Kane energy is 1 eV or more lies 1.75 eV higher. But absorption is strong just above that gap, so the transition across the least direct gap doesn't describe the edge.", "Some polarisation reaches 1 per μm at 3.14 eV, and at 4.45 eV all of them do, a spread of 1.31 eV. The first polarisation lies at 36° from c and the last at 14° from b, 80° apart.", "Up to 10 eV, the mean ε₂, smoothed by 0.1 eV, has peaks of 3.9 at 3.3 eV, 3.8 at 3.8 eV, 3.4 at 5.3 eV and 2.7 at 6.2 eV.", "Sunlight (AM1.5G) offers 1.3 mA/cm² above the band gap of 3.11 eV, of which a film 500 nm thick on a mirror, with no reflection at its front, absorbs 1.2. With only the radiative loss of a perfect absorber with that gap, a film's efficiency would be 3.2%.", "The remaining notes are on the crystal's structure and ground state.", "Its volume ends 6% smaller than in the measured structure from which it began. The calculation leaves out thermal and zero-point expansion."]}, "run_times": {"this_property": ["HSE06 single point with band energies (72 atoms, 12 k-points, bands at 6 k-points): 50 s on 32 vCPUs (Intel Xeon).", "r²SCAN+rVV10 single point with independent-particle optics (72 atoms, 30 k-points, 292 bands, k·p interpolation between the k-points): 93 s on 16 vCPUs (Intel Xeon).", "r²SCAN+rVV10 single point with independent-particle optics (72 atoms, 30 k-points, 1 k-point for the optics, 94 empty bands): 20 s on 16 vCPUs (AMD EPYC).", "Together these used 57 vCPU-minutes."]}}